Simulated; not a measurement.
{"film": "amorphous In–Zn oxide (In:Zn = 1:3)", "defect": "an oxygen vacancy", "method": "Plane-wave PAW DFT in VASP 6.6.1, with the potentials In_d, Ga_d_GW, Zn, O and H, at 450 eV, in a periodic amorphous cell of about 72 metal atoms, made self-consistent at the one k-point (¼, ¼, ¼). Each run begins with a rough one in PBEsol, which in a charged cell gives a BRMIX warning, as it starts from neutral atoms. Every run is a single point at a structure that r²SCAN relaxed in our DFT code, in a cell that a learned potential had quenched. A defect's structure is a minimum from a search about one site. It needn't be the lowest there, nor its charge the stable one. The cell has one defect for about 100 O, and a uniform background cancels any charge. Its O are matched to the perfect film's by the least movement, which also names any vacant site, and a distance from the defect is from the nearest of that site and its H. The O K edge is the absorption of X-rays by one O's 1s electron, in the dipole approximation, as the mean of three polarisations. The cell is made self-consistent, without spin, with a whole 1s electron or half of one taken from that O and from the cell, in the meta-GGA r²SCAN or LAK. With that density held, the empty levels are found at four special k-points. A line's energy is its level, plus the cost in total energy of the whole hole in the same functional, plus one constant for each method, which puts crystalline ZnO's highest peak at 537.6 eV, the median of seven published spectra, which span 1.1 eV. Lines are Gaussians, 1 eV wide at half height, and there are no vibrations or excitations of a second electron. Everything is for 528 to 548 eV. The edge is where the cross-section first reaches 0.25 Mb, the mean energy is weighted by it, and a peak is a maximum that stands out by 3% of the highest. An initial-state shift is the depth of r²SCAN's 1s level with no hole, less the mean in the perfect cell. For that, the levels of the half of the atoms that lie furthest from the defect are aligned with the perfect cell's. The O is the hydroxyl's, or at a vacancy the one within 4 Å whose level the vacancy changes most, up or down. It's compared with the O at the same site of the perfect film. A film's spectrum would be the mean over all its O. In, Ga and Zn count as bonded to O within 2.65, 2.35 and 2.5 Å, and to H within 2.45, 2.2 and 2.25, and H to O within 1.3.", "film's_making": "The film is modelled by 7 cubic, periodic and stoichiometric cells of 153 atoms, with no surface and no hydrogen of their own. A learned potential cooled each from a melt, at 30 K/ps from 1,900 to 700 K, at no pressure. Most compositions were cooled more slowly, but those like this one then tend to crystallise. 3 more of this film's cells were dropped for beginning to crystallise. r²SCAN relaxed the cells to zero pressure, though a cube keeps a shear stress of about 1 GPa, and aged them: it put a vacancy (neutral, and +2) or a proton at each O, or a hydride beside each metal atom, relaxed, undid that and relaxed again, and kept any form that was over 0.04 eV lower with no O–O or metal–metal bond. A wider search can still find lower ones. A sputtered or ALD film isn't made so, and its structure may differ.", "known_errors": "At three sites in r²SCAN with a whole hole, a 3×3×3 mesh in place of the four k-points changed the cross-section by 1% on average, and moved the edge and peaks by at most 0.1 eV, though a faint peak can come or go. No larger cell was tried, and no second code has repeated a spectrum.", "lab_check": "Six measured peaks of crystalline β-Ga₂O₃, In₂O₃ and Mg(OH)₂ were compared with our nearest ones. On the scale that we had fixed beforehand, from the highest peaks of ZnO and MgO, r²SCAN's with a whole hole were 1.0 eV off on average, or 30% of the peaks' spacing, which misses our bar of 15%. That matched different peaks of MgO, so after seeing the spectra we set the scale here on ZnO alone. On it the miss is 0.5 eV (15%) with a whole hole in either functional, which is no fresh test. Half a hole does as well on the oxides, but gives no separate first peak in the hydroxide. The heights weren't checked, and we found no measured spectrum of a film like these or of a defect.", "series": "O K edges: oxygen vacancies in amorphous In–Zn oxide (In:Zn = 1:3)", "cell": {"name": "cell 1, site 129", "atoms_with_no_defect": "In18 Zn54 O81", "side_Å": 12.35, "film's_density_g/cm³": 6.03}, "charge": "0", "metals_about_the_vacant_site_in_the_perfect_film": "In3Zn", "atoms_within_4_Å_of_the_defect_or_described_below,_by_their_numbers_in_this_cell,_xyz_in_Å": "the vacant site: 0.00 0.00 0.00; In 17: 0.12 -0.56 -1.88; In 6: 1.96 -0.05 0.45; O 136: -0.73 1.93 1.30; In 8: -1.58 2.04 -0.62; O 132: -1.90 0.35 -1.88; Zn 24: -1.43 0.27 2.31; O 143: -1.18 -2.51 -0.06; Zn 71: -2.58 -1.10 -0.57; O 119: 2.34 -1.02 -1.63; O 140: 2.28 1.99 -0.42; Zn 18: 1.23 2.61 1.12; O 111: -2.93 -0.43 1.27; O 120: 2.12 -2.10 1.51; O 80: -0.10 2.74 -1.92; O 74: 2.06 1.27 2.37; O 78: -0.06 -0.62 3.38; In 1: 0.68 -3.44 0.80; O 142: 0.85 0.28 -3.67; O 106: -0.84 -2.11 -3.08; Zn 29: -0.79 -3.46 -1.72", "about_this_form": ["In r²SCAN this form's highest filled level lies over the conduction edge or within 0.3 eV of it, so in a larger cell the band may take its electrons."], "O": "atom 136", "is": "the most changed O within 4 Å", "neighbours_(and_how_many_O_each_metal_has)": "Zn at 1.95 Å (4 O), Zn at 2.07 Å (4 O), Zn at 2.08 Å (4 O), In at 2.11 Å (5 O)", "from_the_defect_Å": 2.44, "in_the_perfect_film": "Zn at 1.89 Å (4 O), Zn at 2.02 Å (4 O), In at 2.10 Å (6 O), Zn at 2.14 Å (4 O)", "moved_from_there_Å": 0.19, "initial-state_shift_in_r²SCAN_eV": 0.62, "of_which_the_change_from_the_perfect_film_eV": 0.47, "absorption_in_the_perfect_film": {"cross-section_in_Mb_at_every_0.5_eV_from_528_eV": {"r²SCAN, whole hole": "0.00 0.00 0.00 0.00 0.00 0.01 0.04 0.10 0.21 0.38 0.69 1.07 1.24 1.14 0.92 0.77 0.72 0.67 0.66 0.76 0.77 0.69 0.62 0.53 0.45 0.42 0.42 0.40 0.38 0.33 0.29 0.27 0.28 0.32 0.35 0.38 0.46 0.50 0.46 0.46 0.48", "r²SCAN, half a hole": "0.00 0.00 0.00 0.00 0.01 0.04 0.08 0.15 0.25 0.42 0.68 0.96 1.16 1.14 1.04 0.97 0.90 0.84 0.88 0.90 0.90 0.91 0.82 0.68 0.60 0.57 0.53 0.50 0.44 0.37 0.33 0.32 0.35 0.36 0.38 0.47 0.54 0.52 0.50 0.53 0.55", "LAK, whole hole": "0.00 0.00 0.00 0.00 0.00 0.01 0.05 0.12 0.23 0.41 0.75 1.13 1.25 1.09 0.84 0.71 0.67 0.62 0.62 0.72 0.74 0.67 0.60 0.51 0.43 0.40 0.40 0.38 0.36 0.32 0.28 0.26 0.27 0.31 0.34 0.37 0.44 0.48 0.45 0.44 0.47"}, "peaks_in_eV_(and_Mb)": {"r²SCAN, whole hole": "534.0 (1.24), 537.8 (0.78), 546.5 (0.50)", "r²SCAN, half a hole": "534.2 (1.18), 538.3 (0.91), 546.1 (0.54)", "LAK, whole hole": "533.9 (1.25), 537.8 (0.75), 546.5 (0.48)"}, "edge_eV": {"r²SCAN, whole hole": 532.14, "r²SCAN, half a hole": 532.02, "LAK, whole hole": 532.08}, "mean_energy_eV": {"r²SCAN, whole hole": 538.58, "r²SCAN, half a hole": 538.69, "LAK, whole hole": 538.51}}, "absorption_with_the_defect": {"cross-section_in_Mb_at_every_0.5_eV_from_528_eV": {"r²SCAN, whole hole": "0.00 0.00 0.00 0.00 0.00 0.01 0.04 0.13 0.25 0.38 0.61 1.07 1.32 1.31 1.09 0.85 0.79 0.80 0.75 0.74 0.69 0.59 0.51 0.47 0.42 0.38 0.37 0.36 0.35 0.31 0.29 0.30 0.30 0.30 0.32 0.36 0.41 0.41 0.39 0.36 0.38", "r²SCAN, half a hole": "0.00 0.00 0.00 0.00 0.01 0.04 0.10 0.19 0.28 0.41 0.64 0.95 1.24 1.34 1.19 1.10 1.09 1.02 0.98 0.92 0.82 0.77 0.73 0.64 0.53 0.50 0.48 0.45 0.40 0.36 0.35 0.35 0.34 0.35 0.38 0.44 0.48 0.45 0.40 0.39 0.44", "LAK, whole hole": "0.00 0.00 0.00 0.00 0.00 0.01 0.05 0.14 0.26 0.40 0.67 1.12 1.31 1.25 1.01 0.78 0.75 0.75 0.70 0.71 0.67 0.57 0.50 0.46 0.41 0.36 0.36 0.34 0.33 0.30 0.28 0.28 0.29 0.29 0.31 0.35 0.40 0.41 0.38 0.35 0.37"}, "peaks_in_eV_(and_Mb)": {"r²SCAN, whole hole": "534.2 (1.34), 546.3 (0.41)", "r²SCAN, half a hole": "534.4 (1.35), 546.0 (0.48)", "LAK, whole hole": "534.0 (1.31), 546.4 (0.41)"}, "edge_eV": {"r²SCAN, whole hole": 532.0, "r²SCAN, half a hole": 531.83, "LAK, whole hole": 531.97}, "mean_energy_eV": {"r²SCAN, whole hole": 538.23, "r²SCAN, half a hole": 538.32, "LAK, whole hole": 538.18}}, "change_from_the_perfect_film_eV": {"edge": {"r²SCAN, whole hole": -0.14, "r²SCAN, half a hole": -0.18, "LAK, whole hole": -0.12}, "mean energy": {"r²SCAN, whole hole": -0.34, "r²SCAN, half a hole": -0.37, "LAK, whole hole": -0.34}}, "run_times": ["r²SCAN ground state, with core levels and field gradients, in VASP, 2 runs (152 to 153 atoms): 464 to 504 s each on 16 vCPUs (AMD EPYC).", "r²SCAN single point with a core hole, and its absorption at that density, in VASP, 2 runs (152 to 153 atoms): 1,077 to 1,255 s each on 16 vCPUs (Intel Xeon).", "r²SCAN single point with half a core hole, and its absorption at that density, in VASP, 2 runs (152 to 153 atoms): 838 to 1,913 s each on 16 vCPUs (AMD EPYC, Intel Xeon).", "LAK single point with a core hole, and its absorption at that density, in VASP, 2 runs (152 to 153 atoms): 1,776 to 2,865 s each on 16 vCPUs (AMD EPYC).", "LAK ground state, with core levels and field gradients, in VASP, 2 runs (152 to 153 atoms): 387 to 537 s each on 16 vCPUs (Intel Xeon)."]}